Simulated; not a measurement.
{"formula": "Sr2(CN2)Cl2", "space_group": "C2/m", "property": "elastic stiffness", "method": {"name": "r²SCAN, from the stresses under strains of about 1% with the atoms relaxed, at 0 K", "program": "dft", "known_error": "In our tests of r²SCAN on semiconductors and insulators without moments, the bulk modulus was typically 6% from the measured one (167 crystals), and the shear modulus 4%, mostly too high (57)."}, "notes": ["The constants are the independent ones, in Voigt's notation, with x along a and y in the plane of a and b.", "The first three moduli are a polycrystal's, as Hill's means of Reuss's and Voigt's bounds, and they give the sound speeds and the Debye temperature. The hydrostatic bulk modulus is a single crystal's, in the limit of zero pressure. The minimum conductivity is Cahill's estimate of what vibrations alone would carry in the same solid fully disordered, at high temperature, and isn't the crystal's.", "An elastically stable crystal can still have unstable vibrations.", "The remaining notes are on the crystal's structure and ground state.", "The gap in r²SCAN is typically 20 to 30% too narrow, by our tests."], "values": {"bulk_modulus_GPa": 46.4, "shear_modulus_GPa": 18.9, "young_modulus_GPa": 50.0, "poisson_ratio": 0.32, "elastically_stable": true, "elastic_constants_GPa": {"C11": 99.1, "C12": 32.7, "C13": 38.0, "C22": 65.0, "C23": 32.2, "C33": 59.4, "C44": 17.1, "C55": 28.3, "C66": 14.2, "C15": -8.8, "C25": -3.2, "C35": -0.4, "C46": 2.2}, "density_g_per_cm3": 3.2, "hydrostatic_bulk_modulus_GPa": 45.0, "bulk_modulus_bounds_GPa": [45.0, 47.7], "shear_modulus_bounds_GPa": [17.9, 20.0], "universal_anisotropy_index": 0.64, "bulk_over_shear_modulus": 2.45, "young_moduli_along_x_y_z_GPa": [69.6, 45.5, 37.4], "linear_compressibilities_along_x_y_z_per_TPa": [3.65, 8.85, 9.72], "longitudinal_sound_speed_km_per_s": 4.73, "transverse_sound_speed_km_per_s": 2.43, "mean_sound_speed_km_per_s": 2.72, "debye_temperature_K": 293, "minimum_lattice_thermal_conductivity_W_per_m_K": 0.7}, "structure": {"cell": {"a": 9.655, "b": 4.267, "c": 7.275, "beta": 97.98}, "sites": [["Sr", "4i", 0.3179, 0, 0.2284], ["C", "2a", 0, 0, 0], ["N", "4i", 0.1151, 0, 0.946], ["Cl", "4i", 0.37, 0, 0.6488]], "relaxed_in": "r²SCAN", "starting_structure": "a measured one from the Crystallography Open Database"}, "ground_state": {"method": "r²SCAN", "program": "dft", "energy_above_hull_meV_per_atom": 0, "magnetic_order": "none"}, "run_times": {"this_property": ["r²SCAN relaxation in a fixed cell for the elastic constants, 8 runs (7 atoms, 120 k-points): from 8 s to 40 s (both of those: 4 steps) on 4 vCPUs, summing to 2.2 min.", "r²SCAN relaxation in a fixed cell for the elastic constants (7 atoms, 120 k-points, 4 steps): 6 s on 16 vCPUs (AMD EPYC).", "Together these used 11 vCPU-minutes."]}}